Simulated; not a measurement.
{"formula": "YFeO3", "space_group": "Pnma", "property": "relaxed structure and ground state", "method": {"name": "PBE+U (U = 3.5 eV on Fe)", "program": "dft", "in_general": "The crystal is relaxed with density functional theory in a plane-wave PAW code, using PBE+U, with spin. That is PBE, a GGA functional, with Dudarev's U of 2.4 eV on V, 2.8 eV on Cr, 3.9 eV on Mn, 3.5 eV on Fe, 3.32 eV on Co, 6.2 eV on Ni, 4.38 eV on Mo and 6.2 eV on W. DFT starts from a learned potential's guess (PET-MAD or PET-OMat) where that lies near the starting structure, and from the starting structure too where the guess goes far. A few collinear magnetic orders are tried wherever a moment survives, and the relaxation keeps the starting symmetry unless such an order, or an order of the orbitals, lowers it. All this is at 0 K, for perfectly ordered crystals, without zero-point energy, spin–orbit coupling or long-range dispersion forces. Each U acts on the metal's d orbitals, made orthogonal to its neighbours' orbitals. The values are those that Wang et al. use (2021, Sci. Rep. 11, 15496), but we refitted V's, Cr's and Fe's to measured enthalpies, since theirs act on other orbitals and are too strong on these. With a U the d electrons can settle in several states, so the DFT code searches for the lowest within the cell. Where its orbitals have less symmetry than the crystal, the atoms are free to follow.", "caveats": ["The reference energies of O₂, F₂, Cl₂ and each metal with a U, and most values of U, were fitted to measured formation enthalpies, which may have included this crystal's."]}, "structure": {"cell": {"a": 5.645, "b": 7.71, "c": 5.321}, "sites": [["Y", "4c", 0.0692, 0.25, 0.48], ["Fe", "4a", 0, 0, 0], ["O", "4c", 0.4563, 0.25, 0.6166], ["O", "8d", 0.1954, 0.5601, 0.6931]], "relaxed_in": "PBE+U (U = 3.5 eV on Fe)", "starting_structure": "a measured one from the Crystallography Open Database", "before_relaxation": {"space_group": "Pnma", "cell": {"a": 5.588, "b": 7.595, "c": 5.274}, "sites": [["Y", "4c", 0.0685, 0.25, 0.4821], ["Fe", "4a", 0, 0, 0], ["O", "4c", 0.4603, 0.25, 0.6104], ["O", "8d", 0.1954, 0.5567, 0.6922]]}}, "values": {"volume_Å3_per_atom": 11.58, "density_g_per_cm3": 5.53, "formation_energy_eV_per_atom": -2.786, "band_gap_eV": 2.1, "least_direct_gap_eV": 2.1, "magnetic_order": "antiferromagnetic", "net_spin_moment_μB_per_formula_unit": 0.0, "largest_atomic_spin_moment_μB": 3.83}, "measured": ["Measured at an unlisted temperature: a = 5.588 Å, b = 7.595 Å and c = 5.274 Å (Acta Crystallographica B, 1995; COD 2101386). The relaxed volume is 3.5% larger. In the measured cell, the relaxed fractional coordinates put every atom within 0.04 Å of its measured place."], "notes_on_the_results": {"notes": ["Relaxed YFeO₃: space group Pnma, 20 atoms in the primitive cell, 11.58 Å³ per atom, 5.53 g/cm³", "Neighbours: Y has 8 O at 2.24 to 2.74 Å [1 more O at 3.24 Å]. Fe has 6 O (2 at 2.02, 2 at 2.04 and 2 at 2.06 Å) [FeO₆ octahedron]. O1 has 2 Fe at 2.04 Å and 2 Y at 2.24 and 2.30 Å. O2 has 2 Fe at 2.02 and 2.06 Å (144° apart) and 3 Y (1 at 2.29, 1 at 2.50 and 1 at 2.74 Å). The shortest Y–Fe distance is 3.10 Å, Y–Y 3.74 Å and Fe–Fe 3.85 Å.", "Formation energy: −2.786 eV per atom, from hcp Y (space group P6_3/mmc), Fe's fitted energy and O₂'s fitted energy.", "Magnetism: antiferromagnetic, with no net moment. Spins are opposed in all of the Fe–Fe pairs at 3.85 Å and in all at 3.88 Å. The spins form alternating (110) layers, 2.3 Å apart. The pairs that O bridges at over 140° are Fe–O–Fe at 3.85 Å (142°) and 3.88 Å (144°), all opposed. The moments within atomic spheres, whose radii are about 0.4 of each atom's shortest bond and so grow with it, are Fe ±3.83 μB.", "This is the lowest state found from 18 collinear starts. On the structure relaxed from parallel spins, rougher runs with fewer k-points give the states these energies in meV per Fe, by the share of Fe–Fe pairs that are opposed: this order (all at 3.87 Å, all at 3.89 Å and none at 5.34 Å), −231; half at 3.87 Å, all at 3.89 Å and none at 5.34 Å, −201; none at 3.87 Å, all at 3.89 Å and none at 5.34 Å, −169; all at 3.87 Å, half at 3.89 Å and none at 5.34 Å, −161; parallel, 0. With each relaxed and with the full k-points, this state lies 238 meV per Fe below parallel spins. The list leaves out further states, from −159 up.", "Occupations of the d shells' natural orbitals, out of 1 for each spin, with U = 3.5 eV on Fe: Fe, majority 1.00 × 3, 0.99 × 2 and minority 0.31, 0.29, 0.11, 0.10 × 2.", "Band gap (PBE+U): 2.10 eV, direct, at the zone-boundary point k = (0, 0.5, 0.5). Here k is in the reciprocal axes of the conventional cell."]}, "run_times": {"this_calculation": ["PBE+U single point, 18 runs: from 14 s (20 atoms, 72 k-points, spin-polarised, light settings) to 3.1 min (20 atoms, 36 k-points, spin-polarised) on 4 vCPUs (AMD EPYC), summing to 16 min.", "PBE+U single point, 7 runs (spin-polarised): from 10 s (20 atoms, 72 k-points, light settings) to 31 s (40 atoms, 32 k-points, light settings) on 16 vCPUs, summing to 1.9 min.", "PBE+U relaxation, 2 runs (20 atoms, spin-polarised): 33 s (90 k-points, 7 steps) and 45 s (36 k-points, 6 steps) on 16 vCPUs.", "PBE+U relaxation (20 atoms, 36 k-points, spin-polarised, 11 steps): 6.7 min on 4 vCPUs (AMD EPYC).", "PBE+U search for the lowest filling of the orbitals (20 atoms, 18 k-points, spin-polarised, light settings): 30 s on 4 vCPUs (AMD EPYC).", "PBE+U single point with band energies, 2 runs (20 atoms, 180 k-points, spin-polarised): 10 s (bands at 5 k-points) and 17 s (bands at 101 k-points) on 16 vCPUs (AMD EPYC).", "Together these used 2.5 vCPU-hours."]}}